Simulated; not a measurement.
{"formula": "MnSc2S4", "space_group": "C2/m", "property": "effective masses", "method": {"name": "r²SCAN without spin–orbit coupling or phonons, as the bare bands' conductivity masses, averaged over each edge's carriers at 300 K", "program": "The DFT code and BoltzTraP2 26.3.1", "known_error": "We have no test on magnets, whose masses depend strongly on the functional."}, "notes": ["A carrier's mass is the harmonic mean over directions.", "The distance to the next band is the least at one k-point, among the states within 0.1 eV of the edge.", "The moments are held in their order, which a real crystal may have lost at 300 K. Another order, even of nearly the same energy, can halve or double a heavy mass.", "The remaining notes are on the crystal's structure and ground state.", "A non-collinear magnetic order, of which none was calculated, may be lower.", "r²SCAN can choose the wrong magnetic order, or give one to a crystal that really has none."], "caution": "The crystal's structure or ground state is in some doubt; see the notes after the results.", "structure": {"cell": {"a": 13.565, "b": 3.679, "c": 6.418, "beta": 117.73}, "sites": [["Mn", "2a", 0, 0, 0], ["Sc", "4i", 0.2681, 0, 0.2779], ["S", "4i", 0.1241, 0, 0.4402], ["S", "4i", 0.3662, 0, 0.0175]], "relaxed_in": "r²SCAN", "starting_structure": "a calculated one from the Alexandria database"}, "values": {"electron_mass_mₑ": 0.82, "electron_masses_by_direction_mₑ": {"along b": 0.39, "at 10° from the normal to the ab plane": 1.3, "at 10° from a": 2.7}, "electron_density_of_states_mass_mₑ": 1.3, "effective_density_of_conduction_states_at_300_K_per_cm3": 3.8e+19, "distance_to_the_next_conduction_band_of_its_spin_eV": 0.29, "hole_mass_mₑ": 1.9, "hole_masses_by_direction_mₑ": {"along b": 1.7, "at 7° from c": 1.8, "at 7° from the normal to the bc plane": 2.2}, "hole_density_of_states_mass_mₑ": 4.2, "effective_density_of_valence_states_at_300_K_per_cm3": 2.2e+20, "distance_to_the_next_valence_band_of_its_spin_eV": 0.0}, "ground_state": {"method": "r²SCAN", "program": "dft", "energy_above_hull_meV_per_atom": 35, "magnetic_order": "antiferromagnetic"}, "notes_on_the_results": {"notes": ["Two bands of one spin meet at the valence top, to within 5 meV.", "The magnetic cell is twice as large as the crystal's primitive cell. That folds the bands, so the next band can be the same one, brought from another wavevector.", "The remaining notes are on the crystal's structure and ground state.", "The crystal lies 35 meV per atom above another structure of this formula, a measured one (COD 1532031) in space group Fd-3m.", "Without a U, the gap in r²SCAN of a compound with moments on an open d shell can be several times too narrow."]}, "run_times": {"this_property": ["r²SCAN single point with band energies, 6 runs (14 atoms, 144 k-points, spin-polarised): from 16 s (bands at 59 k-points) to 61 s (bands at 320 k-points) on 16 vCPUs (AMD EPYC), summing to 3.9 min.", "BoltzTraP2, band interpolation and Boltzmann transport (14 atoms, 14 bands, 700 irreducible k-points): 34 s on 4 vCPUs (AMD EPYC).", "Together these used 65 vCPU-minutes."]}}